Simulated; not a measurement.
{"formula": "Rh2AuIn", "space_group": "P4/mmm", "property": "Mössbauer parameters", "of": {"nucleus": "197Au"}, "method": {"name": "r²SCAN", "program": "dft", "known_error": "Those of linear gold(I) were 11 to 38% too small, and those of square-planar gold(III) up to 1.9 mm/s off, most of all where the measured one is near zero. These runs use the DFT code's usual PAW data, as the ground state did."}, "notes": ["The hyperfine field rests on the calculated magnetic order, leaves out its orbital and dipolar parts, which can be as large, and isn't given as a value. It has hardly been tested at this nucleus, and may be several times off.", "Spin–orbit coupling is left out, which can move the gradients at and beside Au and In. In our tests it moved some heavy elements' by next to nothing, and Bi's in Bi₂Se₃ by over half.", "The gradients are those of the magnetic state, whose order, uneven filling of the orbitals or slight distortion can give a site a gradient or an asymmetry that the structure's symmetry forbids.", "The remaining notes are on the crystal's structure and ground state.", "The magnetic orders were compared without spin–orbit coupling, which is strong on Rh, and can change which is lowest."], "caution": "The crystal's structure or ground state is in some doubt; see the notes after the results.", "values": {"sites": {"Au": {"isomer_shift_mm_per_s": null, "quadrupole_splitting_mm_per_s": 0.31, "Vzz_1e21_V_per_m2": 2.92, "asymmetry": 0, "Vzz_axis": "along c", "contact_hyperfine_field_T": null}}}, "structure": {"cell": {"a": 4.419, "c": 3.283}, "sites": [["Rh", "2e", 0, 0.5, 0.5], ["Au", "1a", 0, 0, 0], ["In", "1c", 0.5, 0.5, 0]], "relaxed_in": "r²SCAN", "starting_structure": "a calculated one from the Alexandria database"}, "ground_state": {"method": "r²SCAN", "program": "dft", "energy_above_hull_meV_per_atom": 82, "magnetic_order": "ferromagnetic"}, "notes_on_the_results": {"notes": ["The parameters are for atoms at rest. Velocities are for the γ ray of 77.3 keV. The splitting has the sign of eQVzz, for the ground level's tabulated quadrupole moment Q of +547 mb (Stone, IAEA, INDC(NDS)-0833, 2021).", "At Au the isomer shift comes out as +1.80 mm/s.", "At Au the calculation gives a contact hyperfine field of −30.6 T, counted as positive along the crystal's net spin moment.", "By Löwdin's projections in the DFT code, Au's d orbitals hold 9.59 electrons, and dxy + dx²−y² − (dxz + dyz)/2 − dz² is −0.02, with z along the axis of Vzz. These counts move charge from anions to cations, so they compare only between sites with like neighbours, and to about 0.03 electron. A positive imbalance makes Vzz more positive, but uneven p orbitals, which aren't counted, often outweigh it.", "The isomer shift is against a source in Pt, from the density at the nucleus by a straight line that is fitted to the measured shifts of 12 sites. It misses those by nearly a fifth of their range, so the shift isn't given as a value.", "The remaining notes are on the crystal's structure and ground state.", "DFT often gives a metal weak moments that the real one lacks, so this one's may not be real."]}, "run_times": {"this_property": ["r²SCAN single point with electric field gradients (4 atoms, 15,876 k-points, spin-polarised): 61 s on 16 vCPUs (Intel Xeon).", "r²SCAN single point with electric field gradients on a coarser k-mesh as a check (4 atoms, 5,746 k-points, spin-polarised): 60 s on 4 vCPUs (Intel Xeon).", "r²SCAN single point (4 atoms, 3,240 k-points, spin-polarised): 65 s on 4 vCPUs (AMD EPYC).", "Together these used 25 vCPU-minutes."]}}